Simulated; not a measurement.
{"formula": "Ba2ZnGa4Al3", "space_group": "P-4m2", "property": "electric field gradients and quadrupole couplings", "method": {"name": "r²SCAN", "program": "dft", "known_error": "In our tests on 74 crystals, 83 quadrupole couplings of various elements lay typically 10% from the measured ones, and within 25% four times in five, though small ones can be far off."}, "notes": ["The gradients are for atoms at rest. Vzz is the tensor's principal value of largest size. A coupling is the size of eQVzz/h, for the isotope's tabulated quadrupole moment Q (Stone, IAEA, INDC(NDS)-0833, 2021). A site's number counts its element's sites in the structure's order."], "caution": "Some of these results are doubtful; see the notes after them.", "values": {"sites": {"Ba": {"Vzz_1e21_V_per_m2": 3.6, "asymmetry": 0.49, "isotope": "137Ba", "quadrupole_coupling_size_MHz": 20.5, "highest_NQR_line_MHz": 10.7}, "Zn": {"Vzz_1e21_V_per_m2": -2.8, "asymmetry": 0.0, "isotope": "67Zn", "quadrupole_coupling_size_MHz": 8.25, "highest_NQR_line_MHz": 2.47}, "Ga1": {"Vzz_1e21_V_per_m2": -7.31, "asymmetry": 0.0, "isotope": "69Ga", "quadrupole_coupling_size_MHz": 30.2, "highest_NQR_line_MHz": 15.1}, "Ga2": {"Vzz_1e21_V_per_m2": -7.5, "asymmetry": 0.0, "isotope": "69Ga", "quadrupole_coupling_size_MHz": 31.0, "highest_NQR_line_MHz": 15.5}, "Ga3": {"Vzz_1e21_V_per_m2": 0.89, "asymmetry": 0.48, "isotope": "69Ga", "quadrupole_coupling_size_MHz": 3.67, "highest_NQR_line_MHz": 1.9}, "Al1": {"Vzz_1e21_V_per_m2": -1.6, "asymmetry": 0.0, "Vzz_axis": "along c", "isotope": "27Al", "quadrupole_coupling_size_MHz": 5.66, "highest_NQR_line_MHz": 1.7}, "Al2": {"Vzz_1e21_V_per_m2": -0.35, "asymmetry": 0.28, "Vzz_axis": "along c (towards a neighbouring Ga)", "isotope": "27Al", "quadrupole_coupling_size_MHz": 1.25, "highest_NQR_line_MHz": 0.37}}}, "structure": {"cell": {"a": 4.533, "c": 10.953}, "sites": [["Ba", "2g", 0, 0.5, 0.2493], ["Zn", "1a", 0, 0, 0], ["Ga", "1c", 0.5, 0.5, 0.5], ["Ga", "1d", 0, 0, 0.5], ["Ga", "2g", 0, 0.5, 0.8715], ["Al", "1b", 0.5, 0.5, 0], ["Al", "2g", 0, 0.5, 0.6287]], "relaxed_in": "r²SCAN", "starting_structure": "a calculated one from the Alexandria database"}, "ground_state": {"method": "r²SCAN", "program": "dft", "energy_above_hull_meV_per_atom": 18, "magnetic_order": "none"}, "notes_on_the_results": {"notes": ["At Al2, a coarser mesh of k-points changes the gradient by 6%.", "By Löwdin's projections, Al1's p orbital along the axis of Vzz holds 0.72 electrons, and the two across it 0.70 each on average; Al2's p orbital along the axis of Vzz holds 0.68 electrons, and the two across it 0.67 each on average. These counts move charge from anions to cations, so they compare only between sites with like neighbours, and to about 0.03 electron. In our tests an imbalance of under 0.2 electron followed the gradient poorly.", "At Ba, Zn, Ga1, Ga2 and Ga3, a coarser mesh of k-points may change the gradient by up to a quarter, or by 0.04 × 10²¹ V/m² where it is small."]}, "run_times": {"this_property": ["r²SCAN single point with electric field gradients (10 atoms, 1,690 k-points): 21 s on 16 vCPUs (AMD EPYC).", "r²SCAN single point with electric field gradients (10 atoms, 784 k-points): 39 s on 4 vCPUs (AMD EPYC).", "r²SCAN single point (10 atoms, 384 k-points): 33 s on 4 vCPUs (AMD EPYC).", "Together these used 10 vCPU-minutes."]}}